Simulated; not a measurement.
{"formula": "YNbRu2", "space_group": "P4/mmm", "property": "optical response and colour of a metal", "method": {"name": "r²SCAN", "program": "dft", "known_error": "In our tests on 21 metals, its reflectance near 633 nm missed the measured one by 4 percentage points in the median, but by 19 to 28 in copper, TiN and AuAl₂, and in an earlier test by 38 in VN."}, "notes": ["The spectrum is that of independent particles, without local fields or spin–orbit coupling. The free electrons' damping isn't calculated, but taken as 0.1 eV. The transitions between bands are smeared by 0.1 eV, and their lifetimes, which would smooth peaks and dips, are left out.", "A reflectance is a flat surface's at normal incidence, and the colour is that of its mirror reflection in daylight. They and ε are means over polarisations. The film is free-standing and has that mean ε, and the sunlight is AM1.5G. The sphere is far smaller than the wavelength, and a value for a range is a mean over photon energy. The dip is the lowest clear local minimum from 390 to 750 nm, and its place is only rough.", "The lowest plasmon is taken as the first energy at which ε₁ rises through zero with an ε₂ under 2, or under 5 if that zero is sharp. The strongest peak of energy loss can lie far higher. Over 8 eV ε₁ often grazes zero, so the plasmon can be many eV wide, and another zero could have counted. Its energy hasn't been tested against measurement."], "values": {"unscreened_plasma_energy_of_free_electrons_eV": 3.72, "least_unscreened_plasma_energy_over_polarisations_eV": 3.42, "polarisation_of_plasmon_and_onset": "across c", "lowest_plasmon_eV": 11.34, "interband_onset_eV": null, "reflectance_percent": {"450 nm": 52, "550 nm": 57, "633 nm": 55, "650 nm": 55}, "permittivity_at_633_nm": {"ε1": 12, "ε2": 28}, "dip_in_reflectance": {"wavelength_nm": 420, "reflectance_percent": 50}, "interband_ε2": {"0.5 eV": 53, "0.75 eV": 41, "1 eV": 28, "1.25 eV": 25, "1.5 eV": 25, "2 eV": 28, "3 eV": 20, "5 eV": 12}, "colour_CIELAB": {"L*": 80, "a*": -4, "b*": 4, "C*": 5}, "sunlight_absorbed_by_an_opaque_piece_percent": 43, "daylight_through_a_10_nm_film_percent": 14, "width_of_hyperbolic_range_eV": 0.0, "absorption_of_a_small_sphere_in_water_um2_per_um3": {"400 to 700 nm": 9.6, "700 to 1350 nm": 4.2}, "mean_interband_ε2_from_800_to_2500_nm": 33}, "structure": {"cell": {"a": 3.227, "c": 6.77}, "sites": [["Y", "1a", 0, 0, 0], ["Nb", "1b", 0, 0, 0.5], ["Ru", "2h", 0.5, 0.5, 0.2809]], "relaxed_in": "r²SCAN", "starting_structure": "a calculated one from the Open Quantum Materials Database"}, "ground_state": {"method": "r²SCAN", "program": "dft", "energy_above_hull_meV_per_atom": 0, "magnetic_order": "none"}, "notes_on_the_results": {"notes": ["The free electrons' plasma energy is 3.72 eV (3.9 across c and 3.4 along c). The plasmon is given for light polarised across c, where the crystal conducts best. That polarisation's ε₁ first rises through zero at 1.02 eV, but with an ε₂ of 27 that is too damped to count as a plasmon. The lowest zero that is sharp, or has little loss, is the plasmon at 11.34 eV.", "Up to 8 eV, the mean ε₂ of the transitions between bands has a local peak of 26 at 3.4 eV. For light polarised across c, the ε₂ of the transitions between bands is already over 1 at 0.3 eV, the lowest energy that is looked at, so no onset is given. A clear window, in which it stays under 1 just above the plasmon, is looked for only where the plasmon lies under 5 eV.", "At 633 nm, depending on the polarisation, it reflects 56% across c and 53% along c, a contrast of 2 points by the unrounded values.", "The absorption of a small sphere of it in water has no strong, clear peak between 0.5 and 5 eV, but rises to 44 μm² per μm³ by 5 eV. The sphere's plasmon needs ε₁ near −3.5 and a small ε₂.", "From 3.64 eV to 4.00 eV, ε₁ is negative for one polarisation and positive for another, and that is the widest of several such stretches. But to count as hyperbolic it has to be larger in size than ε₂ in both, and no such range is 0.05 eV wide. Within that stretch it comes nearest at 3.84 eV, where ε is −6.2 + 23i across c and 3.7 + 20i along c."]}, "run_times": {"this_property": ["r²SCAN single point with independent-particle optics (4 atoms, 800 k-points, 400-point k-mesh for the optics, 71 bands, k·p interpolation between the k-points): 30 s on 4 vCPUs (AMD EPYC)."]}}